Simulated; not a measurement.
{"formula": "Gd2TiO5", "space_group": "P2_1/c", "property": "effective masses", "method": {"name": "r²SCAN without spin–orbit coupling or phonons, as the bare bands' conductivity masses, averaged over each edge's carriers at 300 K", "program": "The DFT code and BoltzTraP2 26.3.1"}, "notes": ["A carrier's mass is the harmonic mean over directions.", "The distance to the next band is the least at one k-point, among the states within 0.1 eV of the edge.", "Spin–orbit coupling on its heavy atoms can change the masses markedly.", "The moments are held in their order, which a real crystal may have lost at 300 K. Another order, even of nearly the same energy, can halve or double a heavy mass.", "Coordinates of k are in the reciprocal axes of the conventional cell.", "The remaining notes are on the crystal's structure and ground state.", "In a wide-gap oxide of Ti, V, Nb, Ta, Mo or W, the gap in r²SCAN is typically 0 to 15% below the measured edge of absorption, by our tests.", "r²SCAN can choose the wrong magnetic order, or give one to a crystal that really has none."], "caution": "Some of these results are doubtful; see the notes after them.", "structure": {"cell": {"a": 9.495, "b": 7.067, "c": 6.915, "beta": 97.55}, "sites": [["Gd", "4e", 0.0316, 0.1194, 0.228], ["Gd", "4e", 0.349, 0.1442, -0.0283], ["Ti", "4e", 0.2992, 0.6027, -0.0266], ["O", "4e", 0.107, 0.6439, 0.9639], ["O", "4e", 0.1035, 0.1198, 0.9135], ["O", "4e", 0.2803, 0.0711, 0.2724], ["O", "4e", 0.3605, 0.0697, 0.6531], ["O", "4e", 0.4042, 0.6815, 0.4822]], "relaxed_in": "r²SCAN", "starting_structure": "a calculated one from the Materials Project"}, "values": {"electron_mass_mₑ": 3.3, "electron_masses_by_direction_mₑ": {"at 21° from [101]": 2.1, "at 3° from [10−1]": 3.6, "along b": 6.6}, "electron_density_of_states_mass_mₑ": 2.6, "effective_density_of_conduction_states_at_300_K_per_cm3": 1.1e+20, "conduction_bottom_at": "Γ", "distance_to_the_next_conduction_band_of_its_spin_eV": 0.01, "hole_mass_mₑ": 6.4, "hole_masses_by_direction_mₑ": {"at 3° from c": 4.3, "at 3° from the normal to the bc plane": 7.9, "along b": 9.5}, "hole_density_of_states_mass_mₑ": 8.8, "effective_density_of_valence_states_at_300_K_per_cm3": 6.5e+20, "valence_top_at": "zone-boundary point k = (0.5, 0.5, 0)", "distance_to_the_next_valence_band_of_its_spin_eV": 0.0}, "ground_state": {"method": "r²SCAN", "program": "dft", "energy_above_hull_meV_per_atom": 48, "magnetic_order": "antiferromagnetic", "kind_of_order_is_decided_in_this_method": false}, "notes_on_the_results": {"notes": ["The conduction bottom may be gadolinium's empty 4f level, as it chiefly was in 13 of the 29 crystals with Gd and a gap over 4 eV whose edges we analysed. The electrons' masses then depend strongly on where that level falls, and in one repeat a second code's was nearly three times as heavy.", "The remaining notes are on the crystal's structure and ground state.", "The crystal's relaxation moved far from the starting structure.", "The crystal lies 48 meV per atom above another structure of this formula, one from the Materials Project in space group Pnma.", "The magnetic order is undecided, since the lowest states are too close to rank with confidence."], "on_the_method": {"known_error": "We have no test on magnets or on bands as narrow as its electrons' and holes', whose masses depend strongly on the functional, and whose real carriers often hop as small polarons."}}, "run_times": {"this_property": ["r²SCAN single point with band energies, 8 runs (32 atoms, 90 k-points, spin-polarised): from 1.8 min (bands at 39 k-points) to 4.2 min (bands at 160 k-points) on 16 vCPUs (AMD EPYC), summing to 26 min.", "BoltzTraP2, band interpolation and Boltzmann transport (32 atoms, 36 bands, 450 irreducible k-points): 15 s on 4 vCPUs (AMD EPYC).", "Together these used 6.9 vCPU-hours."]}}